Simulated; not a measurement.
{"formula": "Sr2Mg2As3", "space_group": "C2/m", "property": "effective masses", "method": {"name": "r²SCAN+rVV10 without spin–orbit coupling or phonons, as the bare bands' conductivity masses, averaged over each edge's carriers at 300 K", "program": "The DFT code and BoltzTraP2 26.3.1", "known_error": "In our tests against HSE06 with spin–orbit coupling, r²SCAN's mean masses were 8% off for the electrons of 12 semiconductors and 13% off for the holes of nine, which were mostly too light."}, "notes": ["A carrier's mass is the harmonic mean over directions.", "The distance to the next band is the least at one k-point, among the states within 0.1 eV of the edge.", "Coordinates of k are in the reciprocal axes of the conventional cell."], "caution": "The crystal's structure or ground state is in some doubt; see the notes after the results.", "structure": {"cell": {"a": 16.411, "b": 4.413, "c": 12.309, "beta": 126.12}, "sites": [["Sr", "4i", 0.1134, 0, 0.4629], ["Sr", "4i", 0.2304, 0, 0.8311], ["Mg", "4i", 0.0878, 0, 0.156], ["Mg", "4i", 0.4595, 0, 0.1829], ["As", "4i", 0.1172, 0, 0.9654], ["As", "4i", 0.3463, 0, 0.6953], ["As", "4i", 0.4256, 0, 0.3782]], "relaxed_in": "r²SCAN+rVV10", "starting_structure": "a calculated one, made by putting other elements into a structure from the Materials Project or the Crystallography Open Database and relaxing it with the learned potential PET-OMat"}, "values": {"electron_mass_mₑ": 0.57, "electron_masses_by_direction_mₑ": {"at 20° from the normal to the bc plane": 0.39, "along b": 0.41, "at 20° from c": 4.0}, "electron_density_of_states_mass_mₑ": 1.1, "effective_density_of_conduction_states_at_300_K_per_cm3": 3e+19, "conduction_bottom_at": "zone-boundary point k = (1, 0, −0.5)", "distance_to_the_next_conduction_band_eV": 0.59, "hole_mass_mₑ": 0.58, "hole_masses_by_direction_mₑ": {"along b": 0.25, "at 15° from the normal to the ab plane": 1.1, "at 15° from a": 3.9}, "hole_density_of_states_mass_mₑ": 1.0, "effective_density_of_valence_states_at_300_K_per_cm3": 2.6e+19, "valence_top_at": "zone-boundary point k = (1, 0, 0)", "distance_to_the_next_valence_band_eV": 0.4}, "ground_state": {"method": "r²SCAN+rVV10", "program": "dft", "energy_above_hull_meV_per_atom": 26, "magnetic_order": "none"}, "notes_on_the_results": {"notes": ["The remaining notes are on the crystal's structure and ground state.", "At its size, the gap in r²SCAN+rVV10 is typically 20 to 40% too narrow, by our tests, and can be under half the real one."]}, "run_times": {"this_property": ["r²SCAN+rVV10 single point with band energies, 6 runs (14 atoms, 81 k-points): from 12 s (bands at 43 k-points) to 34 s (bands at 320 k-points) on 16 vCPUs (AMD EPYC), summing to 2.1 min.", "BoltzTraP2, band interpolation and Boltzmann transport (14 atoms, 3 bands, 699 irreducible k-points): 18 s on 4 vCPUs (Intel Xeon).", "Together these used 36 vCPU-minutes."]}}